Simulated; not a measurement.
{"formula": "Ca2Ru2As2N", "space_group": "C2/m", "property": "relaxed structure and formation energy", "method": {"name": "r²SCAN", "program": "dft", "known_error": "On compounds other than oxides and halides in our tests, it missed measured formation enthalpies by 0.06 eV per atom and volumes by 1.6% on average. Its competing phases and elements may have used any of our builds. Put on one zero, their energies agreed within 0.13 meV per atom in nine of ten, but about one magnetic run in fifty ended in another state."}, "notes": ["A learned potential took the relaxation's first steps, and DFT finished it. No distortion of lower symmetry was looked for, except any that an order of spins or orbitals brings, so the crystal may be unstable against one.", "The hull is built from a list of measured and predicted phases of these elements, in the same method. Most of those were relaxed by a learned potential and then loosely by DFT, which in a few left the potential's cell as it was.", "In our tests the cohesive energies of 22 transition metals missed by 0.4 eV per atom on average, and a compound carries its elements' errors in proportion.", "The states at the Fermi level are averaged over about 0.1 eV.", "The formation energy is relative to fcc Ca, hcp Ru, black As (not its usual form) and N₂ molecules.", "Our list of phases has no other structure of this formula, so none was compared."], "structure": {"cell": {"a": 11.348, "b": 3.902, "c": 6.882, "beta": 124.04}, "sites": [["Ca", "4i", 0.4409, 0, 0.7058], ["Ru", "4i", 0.1848, 0, 0.069], ["As", "4i", 0.1763, 0, 0.7064], ["N", "2a", 0, 0, 0]], "relaxed_in": "r²SCAN", "before_relaxation": {"source": "a calculated one from the Alexandria database", "space_group": "C2/m", "cell": {"a": 11.421, "b": 3.934, "c": 6.934, "beta": 124.24}, "sites": [["Ca", "4i", 0.441, 0, 0.7067], ["Ru", "4i", 0.1854, 0, 0.0701], ["As", "4i", 0.1738, 0, 0.7033], ["N", "2a", 0, 0, 0]]}}, "values": {"formation_energy_eV_per_atom": -0.798, "energy_above_hull_meV_per_atom": 11, "cohesive_energy_eV_per_atom": 4.7, "band_gap_eV": 0.0, "states_at_fermi_level_per_eV_per_atom": 0.46, "unenhanced_sommerfeld_coefficient_mJ_per_K2_per_mol_of_atoms": 1.08, "density_g_per_cm3": 5.87, "volume_Å3_per_atom": 18.04, "magnetic_order": "none", "dimensions_of_bonding": 3, "is_polar": false, "nearest_neighbours_Å": {"Ru–N": 1.87, "Ru–As": 2.44, "Ca–N": 2.61}, "neighbours": {"Ca": "2 N at 2.61 Å (97° apart), 5 As (1 at 3.01, 2 at 3.07 and 2 at 3.31 Å) and 4 Ru (2 at 3.16 and 2 at 3.27 Å) [1 more As at 3.94 Å]", "Ru": "1 N at 1.87 Å, 3 As at 2.44 Å and 2 Ru at 2.91 Å [RuNAs₃ tetrahedron, angles 106 to 113°]", "As": "3 Ru at 2.44 Å and 5 Ca (1 at 3.01, 2 at 3.07 and 2 at 3.31 Å)", "N": "2 Ru at 1.87 Å (180° apart) and 4 Ca at 2.61 Å"}, "shortest_distances_of_other_pairs_Å": {"Ca–Ca": 3.48}, "lowest_mixture_of_other_formulas": [{"formula": "CaRu2As2", "space_group": "I4/mmm", "share_of_atoms": 0.643, "formation_energy_eV_per_atom": -0.736, "structure_is_from": "the Materials Project"}, {"formula": "Ca3RuN3", "space_group": "Cmcm", "share_of_atoms": 0.2, "formation_energy_eV_per_atom": -0.874, "structure_is_from": "Alexandria"}, {"formula": "Ca2AsN3", "space_group": "Cmce", "share_of_atoms": 0.086, "formation_energy_eV_per_atom": -0.808, "structure_is_by_analogy": true}, {"formula": "Ca3AsN", "space_group": "Pnma", "share_of_atoms": 0.071, "formation_energy_eV_per_atom": -1.296, "structure_is_from": "the Materials Project"}], "energy_above_that_mixture_meV_per_atom": 11}, "notes_on_the_results": {"notes": ["Through its 5 As and 2 N, Ca shares faces with 3 Ca, edges with 5 Ca and 6 Ru, and corners with 6 Ca and 7 Ru. Through its 3 As and 1 N, Ru shares edges with 6 Ca and 2 Ru, and corners with 7 Ca and 3 Ru (Ru–N/As–Ru 106 to 180°).", "No lower state came from starting with parallel or opposed spins."]}, "run_times": {"relaxation_and_ground_state": ["The learned potential PET-MAD, first guess at the structure, which DFT may not use (7 atoms): 15 s on 4 vCPUs (AMD EPYC).", "r²SCAN single point, 7 runs (7 atoms): from 9 s (270 k-points, light settings) to 31 s (240 k-points, spin-polarised, light settings) on 4 vCPUs (AMD EPYC), summing to 1.9 min.", "r²SCAN single point, 5 runs: from 9 s (7 atoms, 720 k-points) to 15 s (14 atoms, 120 k-points, spin-polarised, light settings) on 16 vCPUs (AMD EPYC), summing to 55 s.", "r²SCAN relaxation, 2 runs (7 atoms): 12 s (288 k-points, 6 steps) and 19 s (720 k-points, 5 steps) on 16 vCPUs (AMD EPYC).", "r²SCAN single point with band energies (7 atoms, 360 k-points, bands at 482 k-points): 9 s on 16 vCPUs (AMD EPYC).", "Together these used 34 vCPU-minutes."]}}